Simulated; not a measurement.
{"formula": "C4H10Cl2N2NiO2", "space_group": "P2_1/c", "property": "magnetic ground state among collinear orders", "method": {"name": "r²SCAN+rVV10", "program": "dft", "known_error": "On insulators without a U in our tests, it told rightly whether a magnet has a net moment or is an antiferromagnet in 124 of 135, missed measured ordered moments by 0.4 μB on average, and gave an order to 9 of 22 that really have none. Its competing phases and elements may have used any of our builds. Put on one zero, their energies agreed within 0.13 meV per atom in nine of ten, but about one magnetic run in fifty ended in another state."}, "notes": ["The moments are spins alone, and a site's is that within a sphere whose radius is about 0.4 of its atom's shortest bond.", "Without a U, the gap in r²SCAN+rVV10 of a compound with moments on an open d shell can be several times too narrow."], "caution": "Some of these results are doubtful; see the notes after them.", "values": {"magnetic_order": "ferromagnetic", "kind_of_order_is_decided_in_this_method": false, "net_moment_μB_per_formula_unit": 2.0, "magnetisation_T": 0.1, "site_moments_μB": {"Ni": 1.65, "Cl": 0.05}, "list_of_orders": [{"order": "parallel spins", "energy_meV_per_magnetic_atom": 0}, {"order": "spins opposed in none of the Ni–Ni pairs at 5.58 Å and all at 7.50 Å", "energy_meV_per_magnetic_atom": 0.0}, {"order": "spins opposed in half of the Ni–Ni pairs at 5.58 Å and all at 7.50 Å", "energy_meV_per_magnetic_atom": 0.1}, {"order": "spins opposed in half of the Ni–Ni pairs at 5.58 Å and none at 7.50 Å", "energy_meV_per_magnetic_atom": 0.1}, {"order": "spins opposed in all of the Ni–Ni pairs at 5.58 Å and none at 7.50 Å", "energy_meV_per_magnetic_atom": 0.2}]}, "structure": {"cell": {"a": 7.498, "b": 7.75, "c": 8.033, "beta": 97.12}, "sites": [["N", "4e", 0.2172, 0.1506, 0.0754], ["H", "4e", 0.0401, 0.5953, 0.8214], ["H", "4e", 0.0755, 0.574, 0.194], ["H", "4e", 0.4089, -0.0058, 0.6354], ["H", "4e", 0.4224, 0.6548, 0.8055], ["H", "4e", 0.4209, 0.0947, 0.8344], ["Ni", "2a", 0, 0, 0], ["C", "4e", 0.316, 0.2455, 0.6328], ["C", "4e", 0.4394, 0.115, 0.7033], ["O", "4e", 0.045, 0.0285, 0.7557], ["Cl", "4e", 0.1863, 0.7465, 0.0158]], "relaxed_in": "r²SCAN+rVV10", "starting_structure": "a measured one from the Crystallography Open Database"}, "ground_state": {"method": "r²SCAN+rVV10", "program": "dft", "energy_above_hull_meV_per_atom": 186}, "notes_on_the_results": {"notes": ["By their coarse meshes of k-points, the list's energies can be several meV off.", "The lowest orders that were compared lie within 1 meV per magnetic atom of each other, so in this method the crystal would order only below about 10 K, if at all, unless other pairs of spins couple more strongly.", "The magnetic order is undecided, since the lowest states are too close to rank with confidence. One of them has opposed spins and no net moment, and the values are for another.", "This is the lowest state found from seven collinear starts. The list's distances and energies, per Ni, are from rougher runs with fewer k-points, on the structure relaxed from parallel spins. The gap depends on the order: in r²SCAN+rVV10 and on the same k-points, another state, with opposed spins and no net moment, has a gap that is 0.05 eV wider. The list leaves out further states, from +0.2 up."]}}